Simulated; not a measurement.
{"formula": "Y8Bi3SbTe4", "space_group": "R-3m", "property": "orbital make-up of the electronic states", "method": {"name": "r²SCAN+rVV10, with Löwdin's projections of the states", "program": "our DFT code", "known_error": "In our tests on 61 crystals, our DFT code and VASP agreed within 0.05 eV on a centre and 1 point on a share nine times in ten, but another choice of orbitals often changes a share by 10 to 60% of itself, and typically moves a centre by 0.1 eV, or by 0.3 for an early metal's d and 0.7 for a metal's p."}, "notes": ["Our DFT code projects the states on free atoms' orbitals, made orthogonal by Löwdin's method, and our own script averages over energy, so counts and shares are approximate.", "A shell's centre is the mean energy of the middle 80% of its filled states, over all its element's atoms, and its marks are the means around their 10% and 90% points. Its count includes its share of the bonds, so a formally empty shell has one too.", "Energies are from the Fermi level, and states are counted down to −17 eV. A shell may have gaps between its marks, so its centre is a mean and needn't be a level. Weight in a distant band can pull a mark far out, and the centre too.", "Densities of states are of both spins, and are converged to about 5%, except beside narrow peaks and in dips. Those at the Fermi level are averaged over about 0.1 eV, so beside a steep edge they take in its tail.", "The rest of the states lies in shells that aren't named, such as most elements' outer s, or in no orbital, as between the atoms. Most metals' empty p shells aren't projected on, so their neighbours' counts and shares take in part of that weight.", "The d shell of Y is wide enough to take in part of the neighbours' states, so its weight in the filled states and at the Fermi level can be too high.", "These states are calculated without spin–orbit coupling, which would split Bi 6p, Sb 5p and Te 5p."], "values": {"filled_shells": {"Y 4d": {"electrons_per_atom": 2.1, "centre_eV": null, "lower_mark_eV": null, "upper_mark_eV": -0.4}, "Bi 6s": {"electrons_per_atom": 1.6, "centre_eV": -11.57, "lower_mark_eV": -11.8, "upper_mark_eV": -11.2}, "Bi 6p": {"electrons_per_atom": 3.9, "centre_eV": -2.97, "lower_mark_eV": -4.6, "upper_mark_eV": -2.1}, "Sb 5s": {"electrons_per_atom": 1.5, "centre_eV": -10.05, "lower_mark_eV": -10.1, "upper_mark_eV": -9.4}, "Sb 5p": {"electrons_per_atom": 3.9, "centre_eV": -3.13, "lower_mark_eV": -4.6, "upper_mark_eV": -2.2}, "Te 5s": {"electrons_per_atom": 1.6, "centre_eV": -12.83, "lower_mark_eV": -13.1, "upper_mark_eV": -12.4}, "Te 5p": {"electrons_per_atom": 4.6, "centre_eV": -4.53, "lower_mark_eV": -5.5, "upper_mark_eV": -3.2}}, "states_at_the_fermi_level_per_eV_per_atom": 0.39, "mean_states_per_eV_per_atom_in_ranges_from_the_fermi_level": {"−1.5 to 0 eV": 0.17, "−0.3 to 0 eV": 0.36, "0 to 0.3 eV": 0.41, "0 to 1.5 eV": 0.76}, "shares_at_the_fermi_level_percent": {"Y 4d": 83, "Bi 6p": 5, "Te 5p": 5, "Sb 5p": 1, "the rest": 7}, "states_at_the_fermi_level_per_eV_per_atom_of_its_element": {"Y 4d": 0.64, "Bi 6s": 0.004, "Bi 6p": 0.095, "Sb 5s": 0.005, "Sb 5p": 0.074, "Te 5s": 0.006, "Te 5p": 0.07}}, "structure": {"cell": {"a": 8.786, "c": 21.431}, "sites": [["Y", "6c", 0, 0, 0.249], ["Y", "18h", 0.1647, 0.8353, 0.5813], ["Bi", "9d", 0.5, 0, 0.5], ["Sb", "3b", 0, 0, 0.5], ["Te", "3a", 0, 0, 0], ["Te", "9e", 0.5, 0, 0]], "relaxed_in": "r²SCAN+rVV10", "starting_structure": "a calculated one from the Alexandria database"}, "ground_state": {"method": "r²SCAN+rVV10", "program": "our DFT code", "energy_above_hull_meV_per_atom": 6, "magnetic_order": "none"}, "notes_on_the_results": {"notes": ["Part of Y 4d lies far down, among the s bands, which pull its lower mark down to −8.8 eV, and can pull its centre too, which comes out at −3.23 eV, so neither is given as a value.", "Within 1.5 eV of the Fermi level the density of states, per eV and atom and averaged over about 0.1 eV, is highest (1.24) at +1.40 eV. Within 1.5 eV of the Fermi level it is lowest (0.038) at −1.30 eV."]}, "run_times": {"this_property": ["Our DFT code, r²SCAN+rVV10 single point with density of states (16 atoms, 5×5×5 k-mesh, 9×9×9 k-mesh for the density of states): 60 s on 16 vCPUs (AMD EPYC)."]}}